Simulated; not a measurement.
{"formula": "InGaTeSe", "space_group": "P3m1", "property": "dielectric response", "method": {"name": "r²SCAN perturbation theory for the field, and r²SCAN+rVV10 finite displacements for the vibrations, at 0 K", "program": "dft", "known_error": "In our tests against measurements, in r²SCAN, electronic permittivities of main-group and closed-shell compounds were typically 4% too high (65 crystals), and static ones under 20 were 4% off (85, mostly measured at room temperature)."}, "notes": ["In our tests on crystals that have gaps under 1.5 eV and no Pb or Bi, the electronic permittivity was up to 40% off.", "The indices and the reflectance, at normal incidence, hold well below the gap and above the vibrations, and the polarisability is by Clausius and Mossotti's relation. A single permittivity is a mean over directions, and the single index and the reflectance follow from the mean electronic permittivity. The principal indices are listed lowest first, and the birefringence is their spread.", "Tensors have x along a and y in the plane of a and b, and a Born tensor is that of the atom at its site's listed position, with a row for each direction of the field.", "The listed frequencies are harmonic, at Γ and transverse, with each degenerate set given once. Stability away from Γ wasn't calculated.", "The static permittivity is for a cell that keeps its shape, so it leaves out any part from a piezoelectric strain.", "The values leave out spin–orbit coupling."], "caution": "Some of these results are doubtful; see the notes after them.", "structure": {"cell": {"a": 4.052, "c": 8.402}, "sites": [["In", "1a", 0, 0, 0], ["Ga", "1a", 0, 0, 0.3099], ["Te", "1b", "1/3", "2/3", 0.8202], ["Se", "1c", "2/3", "1/3", 0.4328]], "relaxed_in": "r²SCAN+rVV10", "starting_structure": "a calculated one from the Alexandria database"}, "values": {"static_permittivity": 12.0, "electronic_permittivity": 9.28, "ionic_permittivity": 2.74, "refractive_index": 3.05, "principal_refractive_indices": [3.019, 3.019, 3.102], "birefringence": 0.083, "reflectance_below_the_gap": 0.256, "electronic_polarisability_Å3_per_formula_unit": 20.9, "static_permittivity_tensor": [[13.1, 0, 0], [0, 13.1, 0], [0, 0, 9.94]], "electronic_permittivity_tensor": [[9.12, 0, 0], [0, 9.12, 0], [0, 0, 9.62]], "born_charges_e": [{"site": "In", "mean": 1.86, "tensor": [[2.29, 0, 0], [0, 2.29, 0], [0, 0, 0.99]]}, {"site": "Ga", "mean": 1.91, "tensor": [[2.55, 0, 0], [0, 2.55, 0], [0, 0, 0.61]]}, {"site": "Te", "mean": -1.73, "tensor": [[-2.12, 0, 0], [0, -2.12, 0], [0, 0, -0.94]]}, {"site": "Se", "mean": -2.03, "tensor": [[-2.72, 0, 0], [0, -2.72, 0], [0, 0, -0.66]]}], "infrared_active_frequencies_cm-1": [44, 108, 152, 174, 185, 252], "permittivity_that_each_adds": [0.02, 0.0, 0.77, 1.85, 0.1, 0.0], "other_optical_frequencies_cm-1": [], "highest_polar_longitudinal_frequency_cm-1": 252}, "ground_state": {"method": "r²SCAN+rVV10", "program": "dft", "energy_above_hull_meV_per_atom": 97, "magnetic_order": "none"}, "notes_on_the_results": {"notes": ["The least direct gap is only 0.38 eV in r²SCAN+rVV10, whose gaps are usually too narrow, so the electronic permittivity and the figures that grow with it may be too large. In our tests r²SCAN's ε∞ was 7% above measurement in GaAs, but 29% in Cu₂O, whose band edge has d states.", "Of the 2.74 that the ions add to the mean permittivity, 1.85 comes from the vibration at 174 cm⁻¹ (kinetic energy 51% Ga and 49% Se) and 0.77 from that at 152 cm⁻¹ (51% In and 48% Te). The polar vibrations' mean frequency, weighted by what each adds and taken over inverse squares, is 167 cm⁻¹. That leaves out those under 152 cm⁻¹, which together add only 0.02.", "The lowest optical vibration's kinetic energy is 31% Ga, 31% Se, 19% Te and 19% In, and the highest one's 59% Ga, 26% In and 11% Se.", "The remaining notes are on the crystal's structure and ground state.", "In r²SCAN+rVV10, a gap as narrow as this crystal's is often half the real one, or less."]}, "run_times": {"this_property": ["r²SCAN+rVV10 finite-difference Γ-point phonons with their ground state (4 atoms, 405 k-points): 38 s on 16 vCPUs (Intel Xeon).", "r²SCAN DFPT permittivity and Born charges with their ground state (4 atoms, 405 k-points, 700-point k-mesh for the density and further k-points of its own for the field's response): 45 s on 16 vCPUs (Intel Xeon).", "Together these used 22 vCPU-minutes."]}}